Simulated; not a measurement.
{"material": "amorphous Ca₆₈Ti₂₀Fe₁₂", "nominal_atomic_percent": {"Ca": 68.0, "Fe": 12.0, "Ti": 20.0}, "how_its_cells_were_made": "The learned potential PET-OMat-S 1.0 cooled 6 melts of about 100 atoms (starting temperature 1600 to 1700 K) at 18 to 19 K/ps, with its pressure corrected to DFT's, to 45% of their starting temperature, and then to 300 K in a few ps. VASP, in r²SCAN at one k-point, with collinear spin from a ferromagnetic start, then relaxed each glass's atoms and volume at 0 K. So fast a quench leaves more disorder than a real glass has, and the composition may really crystallise or unmix.", "caution": "Some of these results are doubtful; see the notes after them.", "cell": "Number 5 of 6. One cell's values scatter about the glass's.", "atoms_in_the_cell": {"Ca": 68, "Fe": 12, "Ti": 20}, "structure": {"method": "A learned potential's quench, relaxed in r²SCAN by VASP.", "cubic_cell_side_angstrom": 15.102, "positions_angstrom": {"Ca": [[3.28, 13.49, 13.53], [2.39, 7.74, 8.04], [3.39, 6.38, 13.05], [0.04, 14.74, 7.47], [5.99, 0.67, 0.25], [11.24, 4.38, 3.43], [1.1, 7.02, 0.85], [0.33, 12.7, 10.64], [5.21, 11.1, 8.14], [7.05, 12.51, 5.12], [7.31, 9.51, 2.33], [1.27, 14.58, 1.54], [4.44, 7.08, 2.22], [4.17, 9.85, 4.74], [14.79, 4.43, 3.12], [12.84, 2.31, 0.34], [9.89, 7.49, 4.58], [3.79, 4.66, 9.49], [12.87, 9.56, 5.99], [14.71, 15.02, 13.28], [10.53, 11.23, 3.44], [12.44, 0.7, 3.45], [10.54, 14.01, 6.21], [0.17, 5.81, 10.77], [9.1, 2.18, 5.49], [2.3, 9.7, 11.23], [9.13, 13.26, 9.89], [9.16, 10.04, 7.23], [12.49, 0.14, 10.19], [0.26, 11.31, 14.24], [12.7, 2.51, 6.71], [6.94, 7.94, 13.72], [6.06, 4.47, 15.08], [3.85, 9.86, 14.88], [0.64, 2.11, 10.21], [0.73, 3.69, 14.07], [7.14, 4.78, 3.64], [3.14, 3.18, 1.72], [9.22, 9.38, 10.75], [6.28, 7.29, 6.37], [1.16, 1.5, 4.57], [5.56, 1.27, 4.13], [6.93, 0.25, 7.84], [0.89, 7.64, 4.76], [4.91, 12.7, 2.01], [0.59, 4.44, 7.17], [8.19, 12.17, 14.57], [12.49, 12.05, 8.36], [3.56, 14.09, 9.75], [3.22, 13.51, 5.46], [13.05, 8.32, 2.35], [3.55, 1.79, 7.47], [8.88, 14.42, 2.51], [6.59, 14.84, 11.88], [10.82, 9.31, 14.64], [3.93, 2.28, 12.51], [3.62, 4.83, 5.18], [12.16, 11.45, 11.93], [14.18, 8.05, 13.3], [5.84, 11.21, 11.79], [14.13, 12.79, 4.44], [9.11, 2.61, 0.99], [12.38, 13.02, 0.69], [1.37, 10.7, 2.56], [10.31, 0.28, 13.2], [9.51, 6.23, 0.75], [1.07, 10.94, 7.31], [5.53, 7.84, 10.1]], "Fe": [[10.4, 6.49, 9.94], [8.23, 3.19, 8.42], [6.74, 4.91, 9.32], [10.73, 2.54, 11.13], [12.64, 3.11, 9.73], [8.58, 1.57, 10.68], [11.18, 5.11, 6.27], [7.86, 6.69, 11.15], [11.94, 9.24, 8.94], [11.73, 6.44, 13.64], [13.38, 4.94, 13.24], [8.34, 4.92, 13.23]], "Ti": [[10.01, 1.48, 8.76], [8.83, 5.12, 6.54], [9.83, 6.71, 12.36], [12.3, 7.69, 10.68], [13.07, 6.2, 5.78], [8.4, 6.6, 8.78], [8.0, 2.62, 12.88], [8.93, 4.32, 10.81], [6.3, 4.96, 11.84], [6.35, 3.8, 7.08], [13.09, 2.73, 12.2], [12.97, 5.39, 8.57], [10.61, 4.28, 8.56], [6.47, 2.63, 10.07], [14.17, 9.64, 9.82], [11.07, 7.14, 7.68], [11.93, 5.01, 11.11], [14.01, 7.59, 8.07], [12.88, 5.57, 0.42], [10.71, 4.06, 13.44]]}}, "density": {"method": "The volume that VASP's r²SCAN gave after the learned potential's quench.", "known_error": "Against 31 measured amorphous metals it was 3% high on average, and its root-mean-square error in a change was 9%.", "g_per_cm3": 2.1}, "notes_on_the_results": {"caution": ["Some or all of this alloy's cells have partly unmixed, into domains about as wide as a cell. So the values can depend on the cell's size, and needn't be a uniform glass's."]}}